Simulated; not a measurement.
{"material": "monolayer PdSe₂ on CuZn(110)", "family": "contacts to monolayer semiconductors", "design": {"channel": "PdSe2", "contact": "CuZn", "face": null}, "system": "monolayer PdSe₂ on CuZn(110)", "channel": "PdSe₂", "contact": "CuZn", "contact_structure": "B2", "contact_face": "(110)", "method": "One unstrained sheet on a slab of the contact, relaxed in r²SCAN+rVV10 by our DFT code, with 0.1 eV of Gaussian smearing, from a structure that the learned potential PET-MAD had chosen and relaxed. The free sheet's HSE06 band edges, with spin–orbit shifts from r²SCAN in VASP, are placed by the electrostatic potential at the sheet's innermost atoms. The values are the cells' weighted mean.", "check_against_measurements": {"summary": "Against published spectra of 18 monolayers on clean conductors (such as those of Bruix et al.), hole barriers were 0.20 eV off (root mean square, and 0.64 at worst), and the change from one channel to another 0.13 eV off, while three monolayer transistors' electron barriers (Xing et al. and Liu et al.) were 0.16 to 0.63 eV under the calculated ones. The change from one contact to another is much less sure: in those spectra it was 0.23 eV off, no better than predicting no change (0.20), and in devices, mostly of thicker flakes that were calculated as one sheet, it was 0.34 eV off against 0.42, a gain that rests on one laboratory's series, with only 5 of 14 large calculated changes measured at half their size or more. One more measured contact gave no result, as its relaxation didn't settle. A later comparison, with one spectrum each of MoSSe, WSSe, PtTe₂, phosphorene, arsenene and PbI₂ (such as that of Sakano et al.), was worse: their hole barriers were 0.38 eV off (0.73 for phosphorene), and a change of channel 0.41 eV, against 0.73 for predicting none. Beyond those, only the dichalcogenides of Mo and W, PtSe₂, InSe and GaSe were compared. The other properties, the metallic compounds and most of the other contacts weren't.", "properties": {"electron barrier": {"bar": "missed, with an error of 0.23 eV in a change of contact in spectra, against 0.20 for predicting no change, though it met the bar in devices and, over all the spectra, for a change of channel", "least_change_taken_as_resolved": "0.45 eV"}, "hole barrier": {"bar": "missed, with an error of 0.23 eV in a change of contact in spectra, against 0.20 for predicting no change, though it met the bar in devices and, over all the spectra, for a change of channel", "least_change_taken_as_resolved": "0.45 eV"}}, "failed": {"a barrier's change between two contacts, against spectra": "an error in a change of 0.23 eV, against a bar of 0.40 and 0.20 for predicting no change, though it beat that against devices"}}, "limits": "This is an ideal, clean and static contact to an undoped sheet, unlike a metal that is evaporated straight onto one. The free sheet's edges are moved rigidly, which leaves out the contact's screening of the gap and the mixing of their states. Barriers read from transistors can be far lower. Only pure Fe, Co and Ni have spin, and no charge density wave is looked for, though a contact's free top layer can relax into one. The sheet can shift one thin slab's work function by up to about 0.3 eV.", "caution": "Some of these results are doubtful; see the notes after them.", "definitions": "The electron barrier is the sheet's conduction edge less the Fermi level, and the hole barrier the Fermi level less its valence edge. The spacing is between the two facing planes of atoms. The work of separation parts the two without letting either relax.", "free_sheet": {"structure": "pentagonal", "lattice_A": [5.642, 5.847], "ionisation_energy_eV": 5.971, "electron_affinity_eV": 3.726}, "values": {"electron_barrier_eV": 1.189, "hole_barrier_eV": 1.056, "work_function_of_slab_underside_eV": 4.821, "vacuum_level_change_on_adding_sheet_eV": 0.178, "rigid_work_of_separation_J_per_m2": 2.473, "spacing_between_outer_planes_A": 2.108}, "cells": [{"contact_thickness": "5 planes", "contact_strains": [0.0297, 0.0061], "area_A2": 98.95, "weight": 0.5, "values": {"electron_barrier_eV": 1.224, "hole_barrier_eV": 1.021, "work_function_of_slab_underside_eV": 4.837, "vacuum_level_change_on_adding_sheet_eV": 0.16, "rigid_work_of_separation_J_per_m2": 2.463, "spacing_between_outer_planes_A": 2.083}, "largest_force_eV_per_A": 0.019, "structure_from_learned_potential": {"cell_A": [[0.0, 5.847, 0.0], [-16.925, 0.0, 0.0], [0.0, 0.0, 26.416]], "symbols": ["Se", "Se", "Pd", "Pd", "Se", "Se", "Se", "Se", "Pd", "Pd", "Se", "Se", "Se", "Se", "Pd", "Pd", "Se", "Se", "Zn", "Zn", "Zn", "Zn", "Zn", "Zn", "Zn", "Zn", "Cu", "Cu", "Cu", "Cu", "Cu", "Cu", "Cu", "Cu", "Zn", "Zn", "Zn", "Zn", "Zn", "Zn", "Zn", "Zn", "Cu", "Cu", "Cu", "Cu", "Cu", "Cu", "Cu", "Cu", "Zn", "Zn", "Zn", "Zn", "Zn", "Zn", "Zn", "Zn", "Cu", "Cu", "Cu", "Cu", "Cu", "Cu", "Cu", "Cu", "Zn", "Zn", "Zn", "Zn", "Zn", "Zn", "Zn", "Zn", "Cu", "Cu", "Cu", "Cu", "Cu", "Cu", "Cu", "Cu", "Zn", "Zn", "Zn", "Zn", "Zn", "Zn", "Zn", "Zn", "Cu", "Cu", "Cu", "Cu", "Cu", "Cu", "Cu", "Cu"], "positions_A": [[-20.029, 5.399, 19.401], [-18.86, 8.258, 18.918], [-18.277, 6.166, 17.853], [-15.256, 9.083, 17.881], [-17.614, 9.71, 17.418], [-15.909, 6.782, 17.421], [-14.671, 5.328, 18.938], [-13.492, 8.318, 19.416], [-12.669, 6.406, 18.137], [-9.646, 9.589, 17.882], [-11.893, 10.15, 17.117], [-10.528, 7.36, 17.514], [-9.088, 5.921, 18.786], [-7.528, 8.845, 18.791], [-6.975, 6.668, 17.869], [-3.946, 9.335, 18.13], [-6.094, 10.283, 17.514], [-4.718, 7.224, 17.137], [-12.623, 2.837, 15.256], [-8.316, 2.95, 15.334], [-4.022, 2.995, 15.279], [0.189, 2.922, 15.209], [-12.582, 0.074, 15.273], [-8.271, 0.03, 15.331], [-3.988, -0.09, 15.263], [0.115, 0.003, 15.211], [-10.354, 1.442, 15.128], [-6.213, 1.491, 15.168], [-1.937, 1.437, 15.178], [-14.694, 1.437, 15.266], [-10.368, 4.417, 15.17], [-6.231, 4.359, 15.124], [-1.912, 4.361, 15.257], [-14.675, 4.358, 15.177], [-14.809, 2.923, 13.174], [-10.578, 2.923, 13.174], [-6.347, 2.923, 13.174], [-2.116, 2.923, 13.174], [-14.809, 0.0, 13.174], [-10.578, 0.0, 13.174], [-6.347, 0.0, 13.174], [-2.116, 0.0, 13.174], [-12.694, 1.462, 13.23], [-8.462, 1.462, 13.23], [-4.231, 1.462, 13.23], [0.0, 1.462, 13.23], [-12.694, 4.385, 13.23], [-8.462, 4.385, 13.23], [-4.231, 4.385, 13.23], [0.0, 4.385, 13.23], [0.0, 2.923, 11.163], [-12.694, 2.923, 11.163], [-8.462, 2.923, 11.163], [-4.231, 2.923, 11.163], [0.0, 0.0, 11.163], [-12.694, 0.0, 11.163], [-8.462, 0.0, 11.163], [-4.231, 0.0, 11.163], [-14.809, 1.462, 11.143], [-10.578, 1.462, 11.143], [-6.347, 1.462, 11.143], [-2.116, 1.462, 11.143], [-14.809, 4.385, 11.143], [-10.578, 4.385, 11.143], [-6.347, 4.385, 11.143], [-2.116, 4.385, 11.143], [-2.116, 2.923, 9.108], [-14.809, 2.923, 9.108], [-10.578, 2.923, 9.108], [-6.347, 2.923, 9.108], [-2.116, 0.0, 9.108], [-14.809, 0.0, 9.108], [-10.578, 0.0, 9.108], [-6.347, 0.0, 9.108], [0.0, 1.462, 9.113], [-12.694, 1.462, 9.113], [-8.462, 1.462, 9.113], [-4.231, 1.462, 9.113], [0.0, 4.385, 9.113], [-12.694, 4.385, 9.113], [-8.462, 4.385, 9.113], [-4.231, 4.385, 9.113], [-4.231, 2.923, 7.0], [0.0, 2.923, 7.0], [-12.694, 2.923, 7.0], [-8.462, 2.923, 7.0], [-4.231, 0.0, 7.0], [0.0, 0.0, 7.0], [-12.694, 0.0, 7.0], [-8.462, 0.0, 7.0], [-2.116, 1.462, 7.092], [-14.809, 1.462, 7.092], [-10.578, 1.462, 7.092], [-6.347, 1.462, 7.092], [-2.116, 4.385, 7.092], [-14.809, 4.385, 7.092], [-10.578, 4.385, 7.092], [-6.347, 4.385, 7.092]]}, "structure_after_dft": {"cell_A": [[0.0, 5.847, 0.0], [-16.925, 0.0, 0.0], [0.0, 0.0, 26.416]], "symbols": ["Se", "Se", "Pd", "Pd", "Se", "Se", "Se", "Se", "Pd", "Pd", "Se", "Se", "Se", "Se", "Pd", "Pd", "Se", "Se", "Zn", "Zn", "Zn", "Zn", "Zn", "Zn", "Zn", "Zn", "Cu", "Cu", "Cu", "Cu", "Cu", "Cu", "Cu", "Cu", "Zn", "Zn", "Zn", "Zn", "Zn", "Zn", "Zn", "Zn", "Cu", "Cu", "Cu", "Cu", "Cu", "Cu", "Cu", "Cu", "Zn", "Zn", "Zn", "Zn", "Zn", "Zn", "Zn", "Zn", "Cu", "Cu", "Cu", "Cu", "Cu", "Cu", "Cu", "Cu", "Zn", "Zn", "Zn", "Zn", "Zn", "Zn", "Zn", "Zn", "Cu", "Cu", "Cu", "Cu", "Cu", "Cu", "Cu", "Cu", "Zn", "Zn", "Zn", "Zn", "Zn", "Zn", "Zn", "Zn", "Cu", "Cu", "Cu", "Cu", "Cu", "Cu", "Cu", "Cu"], "positions_A": [[-19.818, 4.535, 19.611], [-18.588, 6.48, 19.718], [-18.124, 4.914, 17.86], [-15.756, 7.84, 17.852], [-18.127, 8.401, 17.166], [-15.754, 5.475, 17.165], [-15.299, 3.552, 19.719], [-14.068, 7.453, 19.607], [-13.059, 7.186, 17.312], [-9.817, 9.872, 17.826], [-12.226, 10.371, 17.208], [-10.649, 7.634, 17.546], [-9.217, 6.166, 18.837], [-7.737, 9.09, 18.836], [-7.137, 6.948, 17.826], [-3.894, 10.104, 17.314], [-6.304, 10.557, 17.545], [-4.729, 7.447, 17.204], [-12.739, 2.911, 15.253], [-8.483, 2.946, 15.306], [-4.268, 2.948, 15.148], [0.095, 2.907, 15.146], [-12.684, 0.024, 15.149], [-8.471, 0.023, 15.308], [-4.211, -0.013, 15.254], [-0.121, -0.014, 15.144], [-10.537, 1.466, 15.198], [-6.41, 1.485, 15.229], [-2.13, 1.446, 15.192], [-14.828, 1.452, 15.307], [-10.545, 4.408, 15.229], [-6.418, 4.389, 15.198], [-2.123, 4.374, 15.309], [-14.824, 4.369, 15.194], [-14.809, 2.923, 13.22], [-10.578, 2.923, 13.22], [-6.347, 2.923, 13.22], [-2.116, 2.923, 13.22], [-14.809, 0.0, 13.22], [-10.578, 0.0, 13.22], [-6.347, 0.0, 13.22], [-2.116, 0.0, 13.22], [-12.694, 1.462, 13.17], [-8.462, 1.462, 13.17], [-4.231, 1.462, 13.17], [0.0, 1.462, 13.17], [-12.694, 4.385, 13.17], [-8.462, 4.385, 13.17], [-4.231, 4.385, 13.17], [0.0, 4.385, 13.17], [0.0, 2.923, 11.125], [-12.694, 2.923, 11.125], [-8.462, 2.923, 11.125], [-4.231, 2.923, 11.125], [0.0, 0.0, 11.125], [-12.694, 0.0, 11.125], [-8.462, 0.0, 11.125], [-4.231, 0.0, 11.125], [-14.809, 1.462, 11.188], [-10.578, 1.462, 11.188], [-6.347, 1.462, 11.188], [-2.116, 1.462, 11.188], [-14.809, 4.385, 11.188], [-10.578, 4.385, 11.188], [-6.347, 4.385, 11.188], [-2.116, 4.385, 11.188], [-2.116, 2.923, 9.145], [-14.809, 2.923, 9.145], [-10.578, 2.923, 9.145], [-6.347, 2.923, 9.145], [-2.116, 0.0, 9.145], [-14.809, 0.0, 9.145], [-10.578, 0.0, 9.145], [-6.347, 0.0, 9.145], [0.0, 1.462, 9.078], [-12.694, 1.462, 9.078], [-8.462, 1.462, 9.078], [-4.231, 1.462, 9.078], [0.0, 4.385, 9.078], [-12.694, 4.385, 9.078], [-8.462, 4.385, 9.078], [-4.231, 4.385, 9.078], [-4.231, 2.923, 6.987], [0.0, 2.923, 6.987], [-12.694, 2.923, 6.987], [-8.462, 2.923, 6.987], [-4.231, 0.0, 6.987], [0.0, 0.0, 6.987], [-12.694, 0.0, 6.987], [-8.462, 0.0, 6.987], [-2.116, 1.462, 7.146], [-14.809, 1.462, 7.146], [-10.578, 1.462, 7.146], [-6.347, 1.462, 7.146], [-2.116, 4.385, 7.146], [-14.809, 4.385, 7.146], [-10.578, 4.385, 7.146], [-6.347, 4.385, 7.146]]}}, {"contact_thickness": "6 planes", "contact_strains": [0.0297, 0.0061], "area_A2": 98.95, "weight": 0.5, "values": {"electron_barrier_eV": 1.154, "hole_barrier_eV": 1.091, "work_function_of_slab_underside_eV": 4.805, "vacuum_level_change_on_adding_sheet_eV": 0.195, "rigid_work_of_separation_J_per_m2": 2.483, "spacing_between_outer_planes_A": 2.134}, "largest_force_eV_per_A": 0.077, "structure_from_learned_potential": {"cell_A": [[0.0, 5.847, 0.0], [-16.925, 0.0, 0.0], [0.0, 0.0, 28.975]], "symbols": ["Se", "Se", "Pd", "Pd", "Se", "Se", "Se", "Se", "Pd", "Pd", "Se", "Se", "Se", "Se", "Pd", "Pd", "Se", "Se", "Zn", "Zn", "Zn", "Zn", "Zn", "Zn", "Zn", "Zn", "Cu", "Cu", "Cu", "Cu", "Cu", "Cu", "Cu", "Cu", "Zn", "Zn", "Zn", "Zn", "Zn", "Zn", "Zn", "Zn", "Cu", "Cu", "Cu", "Cu", "Cu", "Cu", "Cu", "Cu", "Zn", "Zn", "Zn", "Zn", "Zn", "Zn", "Zn", "Zn", "Cu", "Cu", "Cu", "Cu", "Cu", "Cu", "Cu", "Cu", "Zn", "Zn", "Zn", "Zn", "Zn", "Zn", "Zn", "Zn", "Cu", "Cu", "Cu", "Cu", "Cu", "Cu", "Cu", "Cu", "Zn", "Zn", "Zn", "Zn", "Zn", "Zn", "Zn", "Zn", "Cu", "Cu", "Cu", "Cu", "Cu", "Cu", "Cu", "Cu", "Zn", "Zn", "Zn", "Zn", "Zn", "Zn", "Zn", "Zn", "Cu", "Cu", "Cu", "Cu", "Cu", "Cu", "Cu", "Cu"], "positions_A": [[-17.73, 3.858, 21.335], [-16.664, 6.715, 20.777], [-15.978, 4.604, 19.782], [-13.04, 7.569, 20.571], [-15.125, 8.16, 19.462], [-13.6, 5.302, 19.75], [-12.613, 3.896, 21.489], [-11.213, 6.801, 21.976], [-10.614, 4.893, 20.585], [-7.712, 8.167, 19.983], [-10.084, 8.705, 19.206], [-8.582, 5.924, 19.809], [-7.027, 4.472, 20.867], [-5.561, 7.385, 20.846], [-4.922, 5.236, 19.926], [-1.739, 7.863, 20.029], [-3.989, 8.847, 19.811], [-2.601, 5.734, 19.148], [-12.663, 2.902, 17.416], [-8.338, 2.962, 17.409], [-4.236, 2.895, 17.371], [0.002, 2.956, 17.498], [-12.592, -0.008, 17.451], [-8.391, -0.019, 17.362], [-4.314, 0.048, 17.375], [0.09, -0.038, 17.478], [-10.568, 1.413, 17.234], [-6.355, 1.488, 17.261], [-2.026, 1.497, 17.261], [-14.769, 1.459, 17.223], [-10.53, 4.401, 17.262], [-6.287, 4.393, 17.268], [-2.05, 4.338, 17.219], [-14.751, 4.434, 17.275], [-14.809, 2.923, 15.23], [-10.578, 2.923, 15.23], [-6.347, 2.923, 15.23], [-2.116, 2.923, 15.23], [-14.809, 0.0, 15.23], [-10.578, 0.0, 15.23], [-6.347, 0.0, 15.23], [-2.116, 0.0, 15.23], [-12.694, 1.462, 15.398], [-8.462, 1.462, 15.398], [-4.231, 1.462, 15.398], [0.0, 1.462, 15.398], [-12.694, 4.385, 15.398], [-8.462, 4.385, 15.398], [-4.231, 4.385, 15.398], [0.0, 4.385, 15.398], [0.0, 2.923, 13.322], [-12.694, 2.923, 13.322], [-8.462, 2.923, 13.322], [-4.231, 2.923, 13.322], [0.0, 0.0, 13.322], [-12.694, 0.0, 13.322], [-8.462, 0.0, 13.322], [-4.231, 0.0, 13.322], [-14.809, 1.462, 13.18], [-10.578, 1.462, 13.18], [-6.347, 1.462, 13.18], [-2.116, 1.462, 13.18], [-14.809, 4.385, 13.18], [-10.578, 4.385, 13.18], [-6.347, 4.385, 13.18], [-2.116, 4.385, 13.18], [-2.116, 2.923, 11.139], [-14.809, 2.923, 11.139], [-10.578, 2.923, 11.139], [-6.347, 2.923, 11.139], [-2.116, 0.0, 11.139], [-14.809, 0.0, 11.139], [-10.578, 0.0, 11.139], [-6.347, 0.0, 11.139], [0.0, 1.462, 11.275], [-12.694, 1.462, 11.275], [-8.462, 1.462, 11.275], [-4.231, 1.462, 11.275], [0.0, 4.385, 11.275], [-12.694, 4.385, 11.275], [-8.462, 4.385, 11.275], [-4.231, 4.385, 11.275], [-4.231, 2.923, 9.212], [0.0, 2.923, 9.212], [-12.694, 2.923, 9.212], [-8.462, 2.923, 9.212], [-4.231, 0.0, 9.212], [0.0, 0.0, 9.212], [-12.694, 0.0, 9.212], [-8.462, 0.0, 9.212], [-2.116, 1.462, 9.089], [-14.809, 1.462, 9.089], [-10.578, 1.462, 9.089], [-6.347, 1.462, 9.089], [-2.116, 4.385, 9.089], [-14.809, 4.385, 9.089], [-10.578, 4.385, 9.089], [-6.347, 4.385, 9.089], [-6.347, 2.923, 7.0], [-2.116, 2.923, 7.0], [-14.809, 2.923, 7.0], [-10.578, 2.923, 7.0], [-6.347, 0.0, 7.0], [-2.116, 0.0, 7.0], [-14.809, 0.0, 7.0], [-10.578, 0.0, 7.0], [-4.231, 1.462, 7.18], [0.0, 1.462, 7.18], [-12.694, 1.462, 7.18], [-8.462, 1.462, 7.18], [-4.231, 4.385, 7.18], [0.0, 4.385, 7.18], [-12.694, 4.385, 7.18], [-8.462, 4.385, 7.18]]}, "structure_after_dft": {"cell_A": [[0.0, 5.847, 0.0], [-16.925, 0.0, 0.0], [0.0, 0.0, 28.975]], "symbols": ["Se", "Se", "Pd", "Pd", "Se", "Se", "Se", "Se", "Pd", "Pd", "Se", "Se", "Se", "Se", "Pd", "Pd", "Se", "Se", "Zn", "Zn", "Zn", "Zn", "Zn", "Zn", "Zn", "Zn", "Cu", "Cu", "Cu", "Cu", "Cu", "Cu", "Cu", "Cu", "Zn", "Zn", "Zn", "Zn", "Zn", "Zn", "Zn", "Zn", "Cu", "Cu", "Cu", "Cu", "Cu", "Cu", "Cu", "Cu", "Zn", "Zn", "Zn", "Zn", "Zn", "Zn", "Zn", "Zn", "Cu", "Cu", "Cu", "Cu", "Cu", "Cu", "Cu", "Cu", "Zn", "Zn", "Zn", "Zn", "Zn", "Zn", "Zn", "Zn", "Cu", "Cu", "Cu", "Cu", "Cu", "Cu", "Cu", "Cu", "Zn", "Zn", "Zn", "Zn", "Zn", "Zn", "Zn", "Zn", "Cu", "Cu", "Cu", "Cu", "Cu", "Cu", "Cu", "Cu", "Zn", "Zn", "Zn", "Zn", "Zn", "Zn", "Zn", "Zn", "Cu", "Cu", "Cu", "Cu", "Cu", "Cu", "Cu", "Cu"], "positions_A": [[-17.93, 2.839, 21.756], [-16.916, 4.911, 21.788], [-16.151, 3.254, 20.121], [-13.494, 6.179, 20.117], [-15.768, 6.822, 19.414], [-13.877, 3.893, 19.412], [-12.734, 1.984, 21.797], [-11.716, 5.754, 21.756], [-10.818, 5.707, 19.411], [-7.719, 8.57, 20.075], [-10.189, 8.942, 19.304], [-8.494, 6.316, 19.871], [-7.073, 4.837, 21.118], [-5.649, 7.761, 21.118], [-5.007, 5.649, 20.068], [-1.904, 8.634, 19.411], [-4.229, 9.242, 19.872], [-2.535, 6.023, 19.303], [-12.693, 2.866, 17.486], [-8.364, 2.964, 17.493], [-4.26, 2.895, 17.469], [-0.073, 2.97, 17.565], [-12.636, 0.049, 17.565], [-8.456, -0.028, 17.47], [-4.353, 0.041, 17.49], [-0.026, -0.059, 17.48], [-10.548, 1.516, 17.332], [-6.378, 1.471, 17.315], [-2.133, 1.44, 17.236], [-14.779, 1.421, 17.272], [-10.58, 4.363, 17.238], [-6.338, 4.394, 17.313], [-2.164, 4.433, 17.338], [-14.858, 4.348, 17.269], [-14.809, 2.923, 15.29], [-10.578, 2.923, 15.29], [-6.347, 2.923, 15.29], [-2.116, 2.923, 15.29], [-14.809, 0.0, 15.29], [-10.578, 0.0, 15.29], [-6.347, 0.0, 15.29], [-2.116, 0.0, 15.29], [-12.694, 1.462, 15.474], [-8.462, 1.462, 15.474], [-4.231, 1.462, 15.474], [0.0, 1.462, 15.474], [-12.694, 4.385, 15.474], [-8.462, 4.385, 15.474], [-4.231, 4.385, 15.474], [0.0, 4.385, 15.474], [0.0, 2.923, 13.395], [-12.694, 2.923, 13.395], [-8.462, 2.923, 13.395], [-4.231, 2.923, 13.395], [0.0, 0.0, 13.395], [-12.694, 0.0, 13.395], [-8.462, 0.0, 13.395], [-4.231, 0.0, 13.395], [-14.809, 1.462, 13.26], [-10.578, 1.462, 13.26], [-6.347, 1.462, 13.26], [-2.116, 1.462, 13.26], [-14.809, 4.385, 13.26], [-10.578, 4.385, 13.26], [-6.347, 4.385, 13.26], [-2.116, 4.385, 13.26], [-2.116, 2.923, 11.232], [-14.809, 2.923, 11.232], [-10.578, 2.923, 11.232], [-6.347, 2.923, 11.232], [-2.116, 0.0, 11.232], [-14.809, 0.0, 11.232], [-10.578, 0.0, 11.232], [-6.347, 0.0, 11.232], [0.0, 1.462, 11.343], [-12.694, 1.462, 11.343], [-8.462, 1.462, 11.343], [-4.231, 1.462, 11.343], [0.0, 4.385, 11.343], [-12.694, 4.385, 11.343], [-8.462, 4.385, 11.343], [-4.231, 4.385, 11.343], [-4.231, 2.923, 9.294], [0.0, 2.923, 9.294], [-12.694, 2.923, 9.294], [-8.462, 2.923, 9.294], [-4.231, 0.0, 9.294], [0.0, 0.0, 9.294], [-12.694, 0.0, 9.294], [-8.462, 0.0, 9.294], [-2.116, 1.462, 9.191], [-14.809, 1.462, 9.191], [-10.578, 1.462, 9.191], [-6.347, 1.462, 9.191], [-2.116, 4.385, 9.191], [-14.809, 4.385, 9.191], [-10.578, 4.385, 9.191], [-6.347, 4.385, 9.191], [-6.347, 2.923, 7.116], [-2.116, 2.923, 7.116], [-14.809, 2.923, 7.116], [-10.578, 2.923, 7.116], [-6.347, 0.0, 7.116], [-2.116, 0.0, 7.116], [-14.809, 0.0, 7.116], [-10.578, 0.0, 7.116], [-4.231, 1.462, 7.297], [0.0, 1.462, 7.297], [-12.694, 1.462, 7.297], [-8.462, 1.462, 7.297], [-4.231, 4.385, 7.297], [0.0, 4.385, 7.297], [-12.694, 4.385, 7.297], [-8.462, 4.385, 7.297]]}}], "notes_on_the_results": {"notes": ["in the second cell, the atoms of the sheet's lowest plane lie from 1.91 to 2.48 Å over the contact's top plane, and the barriers are means over places that differ by up to 0.33 eV", "a bond in the sheet has changed by over 10%, so the barriers only say where the free sheet's edges would lie"]}, "run_times": ["starting structure from the learned potential PET-MAD, 2 runs (98 to 114 atoms): 119 to 158 s each on 16 vCPUs (AMD EPYC).", "r²SCAN+rVV10 relaxation in our DFT code, 5 runs (98 to 114 atoms): 566 to 4,249 s each on 60 vCPUs (AMD EPYC, Intel Xeon).", "r²SCAN+rVV10 single point in our DFT code, 2 runs (98 to 114 atoms): 150 to 253 s each on 60 vCPUs (AMD EPYC, Intel Xeon).", "r²SCAN+rVV10 single points on the whole and its two parts in our DFT code, 2 runs (98 to 114 atoms): 218 to 477 s each on 60 vCPUs (AMD EPYC)."]}